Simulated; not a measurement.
{"formula": "FeP4", "space_group": "C2/c", "property": "electronic permittivity and Born charges", "method": {"name": "HSE06 perturbation theory, with the ions held, on the structure from r²SCAN", "program": "dft", "known_error": "In our tests of HSE06 on 19 crystals without moments, the electronic permittivity was typically 2% from the measured one, and at worst 35% too low."}, "notes": ["The indices and the reflectance, at normal incidence, hold well below the gap and above the vibrations, and the polarisability is by Clausius and Mossotti's relation. A single permittivity is a mean over directions, and the single index and the reflectance follow from the mean electronic permittivity. The principal indices are listed lowest first, and the birefringence is their spread.", "Tensors have x along a and y in the plane of a and b, and a Born tensor is that of the atom at its site's listed position, with a row for each direction of the field. An element's sites are numbered in the structure's order.", "The structure's stability wasn't tested in HSE06.", "The remaining notes are on the crystal's structure and ground state.", "The gap in r²SCAN is typically 20 to 30% too narrow, by our tests."], "caution": "Some of these results are doubtful; see the notes after them.", "values": {"electronic_permittivity": 13.3, "refractive_index": 3.64, "principal_refractive_indices": [3.594, 3.628, 3.706], "birefringence": 0.111, "reflectance_below_the_gap": 0.324, "electronic_polarisability_Å3_per_formula_unit": 13.9, "electronic_permittivity_tensor": [[13.3, 0, -0.2], [0, 12.9, 0], [-0.2, 0, 13.6]], "born_charges_e": [{"site": "Fe1", "mean": -4.09, "tensor": [[-4.18, -0.64, -0.13], [-0.65, -4.83, -0.67], [-0.16, -1.05, -3.25]]}, {"site": "Fe2", "mean": -4.27, "tensor": [[-4.36, 0, 0.01], [0, -4.77, 0], [-0.01, 0, -3.68]]}, {"site": "P1", "mean": 1.07, "tensor": [[0.97, -0.21, -0.02], [0.01, 1.17, -0.26], [-0.11, -0.14, 1.08]]}, {"site": "P2", "mean": 1.09, "tensor": [[1.06, -0.12, -0.09], [-0.35, 1.28, 0], [0.1, -0.13, 0.93]]}, {"site": "P3", "mean": 0.96, "tensor": [[1.0, -0.39, 0.14], [-0.43, 0.99, 0.06], [0.1, -0.12, 0.88]]}, {"site": "P4", "mean": 1.06, "tensor": [[1.24, 0.17, 0.03], [-0.09, 1.36, 0.1], [-0.01, 0.34, 0.58]]}]}, "structure": {"cell": {"a": 5.044, "b": 10.38, "c": 11.067, "beta": 91.23}, "sites": [["Fe", "4c", 0.25, 0.25, 0], ["Fe", "4e", 0, 0.576, 0.25], ["P", "8f", 0.0395, 0.407, 0.5498], ["P", "8f", 0.0605, 0.1032, 0.5241], ["P", "8f", 0.2009, 0.0721, 0.7161], ["P", "8f", 0.201, 0.2326, 0.2075]], "relaxed_in": "r²SCAN", "starting_structure": "a measured one from the Crystallography Open Database"}, "ground_state": {"method": "r²SCAN", "program": "dft", "energy_above_hull_meV_per_atom": 0, "magnetic_order": "none"}, "notes_on_the_results": {"notes": ["Where the gap without exact exchange is narrow or closed, as it is here, HSE06's electronic permittivity can be far off."]}, "run_times": {"this_property": ["HSE06 single point (20 atoms, 30 k-points): 11 s on 16 vCPUs (AMD EPYC).", "HSE06 DFPT permittivity and Born charges with their ground state (20 atoms, 30 k-points, further k-points of its own for the field's response): 6.7 min on 32 vCPUs (Intel Xeon).", "Together these used 3.6 vCPU-hours."]}}